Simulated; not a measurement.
{"formula": "Sr2Ag4AlSn3", "space_group": "P-4m2", "property": "plasma frequency and Fermi velocity", "method": {"name": "r²SCAN", "program": "The DFT code and BoltzTraP2 26.3.1", "known_error": "In our tests on 28 metals, its plasma frequencies missed the measured ones by 13% in the median and were mostly too high, most of all in the magnets Fe and FeSn, at 1.7 and 2.6 times the measured."}, "notes": ["BoltzTraP2 interpolated the bands from 550 irreducible k-points. The sums over the Fermi surface are at 300 K, without spin–orbit coupling. The plasma frequency is Drude's, unscreened. All electrons are taken to have one mean free path λ, which isn't calculated. Correlations that make electrons heavier are left out."], "values": {"plasma_frequency_eV": 5.08, "rms_fermi_velocity_1e5_m_per_s": 7.66, "resistivity_times_mean_free_path_1e-16_ohm_m2": 14.9, "lowest_plasma_frequency_eV": 4.41, "highest_plasma_frequency_eV": 5.39, "resistivity_times_mean_free_path_along_best_axis_1e-16_ohm_m2": 13.1, "resistivity_times_mean_free_path_along_worst_axis_1e-16_ohm_m2": 20.8}, "structure": {"cell": {"a": 4.559, "c": 11.75}, "sites": [["Sr", "2g", 0, 0.5, 0.2473], ["Ag", "1a", 0, 0, 0], ["Ag", "1b", 0.5, 0.5, 0], ["Ag", "2g", 0, 0.5, 0.631], ["Al", "1c", 0.5, 0.5, 0.5], ["Sn", "1d", 0, 0, 0.5], ["Sn", "2g", 0, 0.5, 0.8635]], "relaxed_in": "r²SCAN", "starting_structure": "a calculated one from the Alexandria database"}, "ground_state": {"method": "r²SCAN", "program": "dft", "energy_above_hull_meV_per_atom": 42, "magnetic_order": "none"}, "notes_on_the_results": {"notes": ["The plasma frequency is 5.39 eV in the ab plane and 4.41 along c, with a root mean square of 5.08. On their own k-mesh, these sums have 0.41 states per eV and atom at the Fermi level.", "The resistivity times λ is 13.1 × 10⁻¹⁶ Ω m² in the ab plane and 20.8 along c, with a harmonic mean of 14.9."]}, "run_times": {"this_property": ["r²SCAN single point with band energies (10 atoms, 196 k-points, bands at 40 k-points): 28 s on 4 vCPUs (AMD EPYC).", "r²SCAN single point with band energies, 6 runs (10 atoms, 196 k-points): from 15 s (bands at 93 k-points) to 45 s (bands at 320 k-points) on 16 vCPUs (AMD EPYC), summing to 3.4 min.", "BoltzTraP2, band interpolation and Boltzmann transport, 4 runs (10 atoms, 6 bands): from 5 s (40 irreducible k-points) to 7 s (550 irreducible k-points) on 4 vCPUs (AMD EPYC), summing to 24 s.", "Together these used 58 vCPU-minutes."]}}